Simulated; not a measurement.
{"formula": "Ga3SiCN3", "space_group": "Pm", "property": "relaxed structure and formation energy", "method": {"name": "r²SCAN", "program": "dft", "known_error": "On compounds other than oxides and halides in our tests, it missed measured formation enthalpies by 0.06 eV per atom and volumes by 1.6% on average. Its competing phases and elements may have used one too. Put on one zero, their energies agreed within 0.13 meV per atom in nine of ten, but about one magnetic run in fifty ended in another state."}, "notes": ["A learned potential took the relaxation's first steps, and DFT finished it. No distortion of lower symmetry was looked for, except any that an order of spins or orbitals brings, so the crystal may be unstable against one.", "The hull is built from a list of measured and predicted phases of these elements, in the same method. Most of those were relaxed by a learned potential and then loosely by DFT, which in a few left the potential's cell as it was.", "A label such as Ga1 counts that element's sites, in the structure's order.", "Our list of phases has no other structure of this formula, so none was compared.", "The gap in r²SCAN is typically 20 to 30% too narrow, by our tests."], "structure": {"cell": {"a": 5.141, "b": 3.145, "c": 5.457, "beta": 90.33}, "sites": [["Ga", "1a", 0, 0, 0], ["Ga", "1a", 0.4956, 0, 0.6673], ["Ga", "1b", 0.4999, 0.5, 0.1746], ["Si", "1b", 0.9971, 0.5, 0.5007], ["C", "1a", 0.8829, 0, 0.6503], ["N", "1a", 0.3805, 0, 0.0061], ["N", "1b", 0.3446, 0.5, 0.5006], ["N", "1b", 0.8839, 0.5, 0.1908]], "relaxed_in": "r²SCAN", "before_relaxation": {"source": "a calculated one from the Open Quantum Materials Database", "space_group": "Pm", "cell": {"a": 5.164, "b": 3.156, "c": 5.479, "beta": 90.33}, "sites": [["Ga", "1a", 0, 0, 0], ["Ga", "1a", 0.4966, 0, 0.6669], ["Ga", "1b", 0.4995, 0.5, 0.1746], ["Si", "1b", 0.9971, 0.5, 0.5012], ["C", "1a", 0.8834, 0, 0.6504], ["N", "1a", 0.3807, 0, 0.0054], ["N", "1b", 0.344, 0.5, 0.5007], ["N", "1b", 0.8839, 0.5, 0.1919]]}}, "values": {"formation_energy_eV_per_atom": -0.595, "energy_above_hull_meV_per_atom": 52, "cohesive_energy_eV_per_atom": 4.99, "band_gap_eV": 3.04, "gap_is_direct": true, "least_direct_gap_eV": 3.04, "density_g_per_cm3": 5.48, "volume_Å3_per_atom": 11.03, "magnetic_order": "none", "dimensions_of_bonding": 3, "is_polar": true, "nearest_neighbours_Å": {"Si–N": 1.79, "Si–C": 1.87, "Ga–N": 1.92}, "neighbours": {"Ga1 and Ga2": "3 N at 1.94 to 1.98 Å and 1 C at 1.99 to 2.00 Å [GaN₃C tetrahedron, angles 105 to 114°]", "Ga3": "4 N (2 at 1.92, 1 at 1.95 and 1 at 1.98 Å) [GaN₄ tetrahedron]", "Si": "2 N at 1.79 Å and 2 C at 1.87 Å [SiN₂C₂ tetrahedron, angles 108 to 115°]", "C": "2 Si at 1.87 Å and 2 Ga at 1.99 and 2.00 Å", "N1": "4 Ga (2 at 1.92, 1 at 1.94 and 1 at 1.96 Å)", "N2 and N3": "1 Si at 1.79 Å and 3 Ga at 1.95 to 1.98 Å"}, "shortest_distances_of_other_pairs_Å": {"Ga–Si": 3.11, "Ga–Ga": 3.11, "Si–Si": 3.15}, "lowest_mixture_of_other_formulas": [{"formula": "GaN", "space_group": "P6_3mc", "share_of_atoms": 0.417, "formation_energy_eV_per_atom": -0.653, "structure_is_from": "the Materials Project"}, {"formula": "Si3N4", "space_group": "P6_3/m", "share_of_atoms": 0.292, "formation_energy_eV_per_atom": -1.283, "structure_is_from": "the Materials Project"}, {"formula": "Ga", "share_of_atoms": 0.167}, {"formula": "C", "share_of_atoms": 0.125}], "energy_above_that_mixture_meV_per_atom": 52}, "notes_on_the_results": {"notes": ["Through their 1 C and 3 N, Ga1 and Ga2 each share corners with 8 Ga (Ga–N/C–Ga 105 to 111°) and 4 Si. Through its 4 N, Ga3 shares corners with 10 Ga (Ga–N–Ga 105 to 111°) and 2 Si. Through its 2 C and 2 N, Si shares corners with 10 Ga and 2 Si (Si–C–Si 115°).", "The formation energy is relative to α-Ga, diamond Si, graphite and N₂ molecules.", "No moments survive from a start with parallel spins.", "The band gap is direct, at Γ."]}, "run_times": {"relaxation_and_ground_state": ["The learned potential PET-MAD, first guess at the structure, which DFT may not use (8 atoms): 16 s on 4 vCPUs (AMD EPYC).", "r²SCAN single point, 2 runs (8 atoms): 8 s (90 k-points, spin-polarised) and 14 s (450 k-points) on 4 vCPUs.", "r²SCAN relaxation (8 atoms, 90 k-points, 4 steps): 5 s on 4 vCPUs (AMD EPYC 9R45).", "r²SCAN single point with band energies, 2 runs (8 atoms, 90 k-points): 6 s (bands at 5 k-points) and 27 s (bands at 192 k-points) on 4 vCPUs (Intel Xeon).", "Together these used 5.1 vCPU-minutes."]}}